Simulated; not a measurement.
{"formula": "Zr3GeP", "space_group": "Cmcm", "property": "electric field gradients and quadrupole couplings", "method": {"name": "r²SCAN", "program": "dft", "known_error": "In our tests on 74 crystals, 83 quadrupole couplings of various elements lay typically 10% from the measured ones, and within 25% four times in five, though small ones can be far off."}, "notes": ["The gradients are for atoms at rest. Vzz is the tensor's principal value of largest size. A coupling is the size of eQVzz/h, for the isotope's tabulated quadrupole moment Q (Stone, IAEA, INDC(NDS)-0833, 2021). A site's number counts its element's sites in the structure's order."], "caution": "Some of these results are doubtful; see the notes after them.", "values": {"sites": {"Zr1": {"Vzz_1e21_V_per_m2": -6.56, "asymmetry": 0.66, "isotope": "91Zr", "quadrupole_coupling_size_MHz": 27.9, "highest_NQR_line_MHz": 7.82}, "Zr2": {"Vzz_1e21_V_per_m2": 3.79, "asymmetry": 0.48, "isotope": "91Zr", "quadrupole_coupling_size_MHz": 16.1, "highest_NQR_line_MHz": 4.64}, "Ge": {"Vzz_1e21_V_per_m2": -5.21, "asymmetry": 0.83, "Vzz_axis": "along a", "isotope": "73Ge", "quadrupole_coupling_size_MHz": 24.7, "highest_NQR_line_MHz": 3.87}, "P": {"Vzz_1e21_V_per_m2": -1.8, "asymmetry": 0.52}}}, "structure": {"cell": {"a": 3.736, "b": 11.469, "c": 9.379}, "sites": [["Zr", "4c", 0, 0.07, 0.25], ["Zr", "8f", 0, 0.3574, 0.0645], ["Ge", "4c", 0, 0.7452, 0.25], ["P", "4a", 0, 0, 0]], "relaxed_in": "r²SCAN", "starting_structure": "a calculated one from the Open Quantum Materials Database"}, "ground_state": {"method": "r²SCAN", "program": "dft", "energy_above_hull_meV_per_atom": 78, "magnetic_order": "none"}, "notes_on_the_results": {"notes": ["By Löwdin's projections, Ge's p orbital along the axis of Vzz holds 1.09 electrons, and the two across it 1.09 each on average. These counts move charge from anions to cations, so they compare only between sites with like neighbours, and to about 0.03 electron. In our tests an imbalance of under 0.2 electron followed the gradient poorly.", "At Zr1, Zr2 and P, a coarser mesh of k-points may change the gradient by up to a quarter, or by 0.04 × 10²¹ V/m² where it is small.", "Where the asymmetry is near 1, Vzz's sign and axis say little."]}, "run_times": {"this_property": ["r²SCAN single point with electric field gradients, 2 runs (10 atoms): 22 s (960 k-points) and 34 s (2,100 k-points) on 16 vCPUs (Intel Xeon).", "r²SCAN single point (10 atoms, 432 k-points): 47 s on 4 vCPUs (Intel Xeon).", "Together these used 18 vCPU-minutes."]}}